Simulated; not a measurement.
{"step": "B2* → 2 B*", "face": "NbSi₂(10-12)", "about": "Part of a survey of atoms and small clusters of C, B, Si and P, some with N or O, which a precursor or co-reactant might leave in the thermal atomic layer deposition of NbSi2 on itself. The slab was cut from the crystal at rev-vdW-DF2's lattice (a = 4.810, c = 6.607 Å), and is 7.6 Å thick, with its lowest 52% of atoms held and Si outermost. In rev-vdW-DF2 it had the lowest surface energy, by only 1 to 3%, of 24 endings of 6 low-index faces that aren't polar, each in its smallest cell, at chemical potentials midway between those of the film's equilibria with its two neighbouring solids. In rev-vdW-DF2's tests of this slab with Cl, CO and an adatom, a finer k-mesh than the energies' moved an energy of adsorption by up to 0.006 eV (0.5%), a wider cell (where the site was the same) by 0.01 eV (1.0%), and more held layers by 0.03 eV (2.5%), where the percentages are of those energies' mean size.", "method": "Plane-wave PAW DFT in our DFT code. rev-vdW-DF2 made the structures and vibrations, from starts that learned potentials proposed, and r²SCAN+rVV10, optB88-vdW and RPBE are single points on those structures. optB88-vdW is close kin to rev-vdW-DF2, so their agreement shows little, and RPBE has no dispersion, so it binds large fragments too weakly. A star marks what is adsorbed. Each fragment is alone in its cell on a clean face, where a film that grows is crowded and rough. Energies are electronic, with no zero-point energy unless they say so. The slab is Nb27Si60, with its lowest 45 atoms held, in a cell of 1.53 nm² by 22.5 Å, with a dipole correction. Its k-mesh is 2×2 shifted for structures and 3×3 shifted for energies, which are extrapolated from a Gaussian smearing of 0.2 eV. Each energy had a search for lower electronic states. rev-vdW-DF2's also tested for a magnet, and the other methods have spin only where it found one. Wavenumbers are with the slab held still, so by the reduced mass the stretch of a bond to one of its atoms is too low, by up to about half where that atom is much the lighter. Reactants and products are each at their lowest found, and apart, from runs that aren't among those timed here. Atoms count as bonded within 1.22 times the sum of their covalent radii plus 0.1 Å, and hollows of different stacking aren't told apart.", "search": "The learned potential PET-MAD began 18 scans and 40 guesses with the bonds half made, and refined the lowest, which it also tried at 24 other places. Another learned potential climbed from 32 copies of the lowest tops. DFT tried 2 of the lowest paths, and a lower one may exist. Moves between sites and conformers are taken to be faster than the step. One calculator jumped between all these structures, which is the likely cause of any warning on its trajectory's energy.", "known_errors": ["Against 15 barriers of small molecules on Ru, Rh, Ir and NiAl, derived from measurements (three are those of functionals that match molecular beams, one of them RPBE), the mean absolute error was 0.41 eV (46% of the mean size) in rev-vdW-DF2, 0.50 (55%) in r²SCAN+rVV10, 0.35 (39%) in optB88-vdW and 0.16 (18%) in RPBE. On average rev-vdW-DF2 put the 7 from the gas 0.56 eV (77%) too low, the 5 splittings on the surface 0.29 eV (31%) too low and the 3 recombinations 0.28 eV (22%) too high. In rev-vdW-DF2, 29 differences between them of over 0.2 eV (0.87 on average) were 58% off, and 86% had the right sign. So rev-vdW-DF2 missed our pass mark (0.2 eV and 25%, with differences under 50% off and 85% right in sign). RPBE met it. Trends between faces are barely tested. No measured case had a halogen, a precursor or a large ligand, or was on Mo or a silicide.", "No measured case had B, Si, P, a bare cluster or a C–C scission, and the error in an energy of formation grows with each atom.", "A random 162 steps were searched again on PET-MAD alone, about three times as hard and from another seed. In rev-vdW-DF2 its top was over 0.1 eV lower (about 14% of a typical barrier) in 24, and that much higher in 11. Only 10 of the lower ones were converged saddles that lead to the products, and those were at most 0.5 eV lower.", "As a test of the program alone, VASP made r²SCAN+rVV10 single points on the same structures for 1099 steps of smaller fragments without spin. Its barriers differed from our DFT code's by a mean 0.004 eV (0.6% of their mean size), and by at most 0.03."], "outcome": "The top is a saddle that was converged on DFT's forces, with a negative curvature along its mode. DFT relaxations from its two sides gave the structures before and after it. Those could stop at 0.05 eV/Å, so either may be a shelf and no true minimum.", "top_above_the_reactants_eV": {"rev-vdW-DF2": 0.9, "r²SCAN+rVV10": 0.95, "optB88-vdW": 0.93, "RPBE": 0.91, "range": "0.05 eV, 5% of their mean size (0.05 eV without RPBE)"}, "reaction_energy_eV": {"rev-vdW-DF2": -0.73, "r²SCAN+rVV10": -0.73, "optB88-vdW": -0.71, "RPBE": -0.74, "range": "0.03 eV, 4% of their mean size (0.02 eV without RPBE)", "signs": "agree"}, "rates": {"about": "By transition-state theory, at kT/h over the highest in free energy of the top and the two sides, with no tunnelling, diffusion or count of equivalent paths. Where two fragments meet, a constant is per site, and is to be multiplied by both coverages. The adsorbate's atoms vibrate harmonically on a rigid slab, with imaginary modes and those under 50 cm⁻¹ raised to that, which understates the entropy of what is loosely bound.", "°C": [200, 300, 400], "forward": {"rev-vdW-DF2_zero_point_change_to_the_top_eV": -0.05, "rev-vdW-DF2_prefactor_over_the_top_at_300_°C_per_s": "8.1e+12", "log10_rate_constant_per_s": {"rev-vdW-DF2": [3.8, 5.4, 6.6], "r²SCAN+rVV10": [3.2, 4.9, 6.1], "optB88-vdW": [3.5, 5.2, 6.4], "RPBE": [3.6, 5.3, 6.5], "range": [0.6, 0.5, 0.5], "range_without_RPBE": [0.6, 0.5, 0.5]}}, "backward": {"rev-vdW-DF2_zero_point_change_to_the_top_eV": -0.04, "rev-vdW-DF2_prefactor_over_the_top_at_300_°C_per_s": "1.1e+13", "log10_rate_constant_per_s": {"rev-vdW-DF2": [-3.9, -0.9, 1.2], "r²SCAN+rVV10": [-4.5, -1.4, 0.8], "optB88-vdW": [-4.0, -1.0, 1.1], "RPBE": [-4.2, -1.2, 1.0], "range": [0.6, 0.5, 0.4], "range_without_RPBE": [0.6, 0.5, 0.4]}}}, "in_rev-vdW-DF2": {"apart": {"B2*": "B to 2 Nb and 1 Si; B to 2 Nb and 2 Si", "B*": "B to 3 Nb and 3 Si"}, "along_the_path": {"before": {"eV_against_the_top_on_the_structures_mesh": -0.91, "parting_B1–B2_Å": 1.58, "bonded": "B to 2 Nb and 1 Si; B to 2 Nb and 2 Si"}, "top": {"eV_against_the_top_on_the_structures_mesh": 0.0, "parting_B1–B2_Å": 2.38, "bonded": "B to 2 Nb and 1 Si; B to 2 Nb and 3 Si"}, "after": {"eV_against_the_top_on_the_structures_mesh": -0.9, "parting_B1–B2_Å": 3.81, "bonded": "B to 4 Nb and 4 Si; B to 3 Nb and 3 Si"}}, "at_the_top": {"bonds_to_the_slab_Å": {"B1–Si(s)": [1.97], "B1–Nb(s)": [2.13, 2.36], "B2–Si(s)": [2.04, 2.08, 2.18], "B2–Nb(s)": [2.28, 2.43]}, "bader_charge_e": -2.19, "bader_charges_e": {"B1": -0.93, "B2": -1.26}, "work_function_eV": {"clean": 4.98, "with_it": 4.9}, "d_band_centre_of_the_bonded_atoms_when_clean_eV": 0.6, "largest_move_of_a_slab_atom_Å": 1.17, "wavenumbers_cm-1": "96i 328 355 452 617 709", "structure_Å": "B1 0.00 0.00 -0.19; B2 0.77 2.24 -0.41; Nb(s) -1.26 1.50 -1.52; Nb(s) 1.82 0.39 -1.22; Si(s) -1.74 -0.93 -0.06; Si(s) 1.21 2.64 -2.51; Si(s) -0.48 3.90 -0.59; Si(s) 2.73 2.78 -0.27"}}, "notes_on_the_results": {"doubts": ["The top moves an atom of the slab by 1.17 Å, so it doesn't simply lie on the face as that was cut."]}, "run_times": ["a search for a fragment's poses with the learned potential PET-MAD (89 atoms): 192 s on 16 vCPUs (AMD EPYC).", "a search for a step's saddles with the learned potential PET-MAD (89 atoms): 889 s on 16 vCPUs (AMD EPYC).", "rev-vdW-DF2 search for a saddle and its ends in our DFT code, with the learned potential PET-MAD choosing the steps, 2 runs (89 atoms): 442 to 500 s each on 16 vCPUs (AMD EPYC).", "rev-vdW-DF2 relaxation of a slab in our DFT code (87 atoms): 33 s on 16 vCPUs (AMD EPYC).", "rev-vdW-DF2 single point on a slab in our DFT code, with a search for lower electronic states, 3 runs (87 to 89 atoms): 16 to 214 s each on 16 vCPUs (AMD EPYC).", "r²SCAN+rVV10 single point on a slab in our DFT code, with a search for lower electronic states, 2 runs (87 to 89 atoms): 108 to 126 s each on 16 vCPUs (AMD EPYC).", "optB88-vdW single point on a slab in our DFT code, with a search for lower electronic states, 2 runs (87 to 89 atoms): 36 to 63 s each on 16 vCPUs (AMD EPYC, Intel Xeon).", "RPBE single point on a slab in our DFT code, with a search for lower electronic states, 2 runs (87 to 89 atoms): 31 s each on 16 vCPUs (AMD EPYC).", "searches for saddles and their ends with a learned potential, and not DFT (89 atoms): 18 s on one shared H100.", "rev-vdW-DF2 force constants of an adsorbate by finite differences in our DFT code (89 atoms): 370 s on 16 vCPUs (AMD EPYC)."]}